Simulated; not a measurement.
{"formula": "Ca3AlN3", "space_group": "P6_3/m", "property": "spin–orbit splittings at the band edges", "method": {"name": "r²SCAN with spin–orbit coupling", "program": "dft", "known_error": "In our tests on 11 semiconductors with no atom heavier than tellurium, r²SCAN's split-off energies were typically 5% under the measured ones (in Carrier and Wei, arXiv:cond-mat/0403409), while its gaps are usually too narrow, and its spin splittings have had only one test against measurement (Sakano et al., arXiv:1205.3005)."}, "notes": ["The bands, and so the gap, were made self-consistent with spin–orbit coupling, with no atom moved.", "The crystal has an inversion, which with time reversal keeps every level twofold, so no band's spins are split.", "The remaining notes are on the crystal's structure and ground state.", "The gap in r²SCAN is typically 20 to 30% too narrow, by our tests."], "caution": "The crystal's structure or ground state is in some doubt; see the notes after the results.", "structure": {"cell": {"a": 7.169, "c": 5.03}, "sites": [["Ca", "6h", 0.3517, 0.0715, 0.25], ["Al", "2c", "1/3", "2/3", 0.25], ["N", "6h", 0.0933, 0.6959, 0.25]], "relaxed_in": "r²SCAN", "starting_structure": "a guess, made by putting other elements into another crystal's structure, and relaxing or resizing it with learned potentials"}, "values": {"r²SCAN_gap_without_the_coupling_eV": 1.17, "r²SCAN_gap_with_the_coupling_eV": 1.17, "valence_top_at": "Γ", "conduction_bottom_at": "Γ", "valence_spin_splitting_meV": 0, "valence_spin_splitting_coefficient_α_eV_Å": 0, "conduction_spin_splitting_meV": 0, "conduction_spin_splitting_coefficient_α_eV_Å": 0}, "ground_state": {"method": "r²SCAN", "program": "dft", "energy_above_hull_meV_per_atom": 70, "magnetic_order": "none"}, "notes_on_the_results": {"notes": ["Without the coupling, neither edge is a threefold level that lies clear of the other bands, so no split-off energy is given.", "The remaining notes are on the crystal's structure and ground state.", "The crystal lies 70 meV per atom above another structure of this formula, one from the Materials Project in space group P2_1/c."]}, "run_times": {"this_property": ["r²SCAN+SOC single point with band energies (14 atoms, 80 k-points, with a search for the band edges over many further k-points): 16 s on 16 vCPUs (Intel Xeon)."]}}